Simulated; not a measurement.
{"formula": "NiPt2O6", "space_group": "P-31m", "property": "electric field gradients and quadrupole couplings", "method": {"name": "r²SCAN+U (U = 2.4 eV on Ni)", "program": "our DFT code", "known_error": "In our tests on 74 crystals, none a known magnet or with a U, 83 quadrupole couplings lay typically 10% from the measured ones, but small ones can be far off, and in four salts with nearly degenerate d orbitals Fe's Mössbauer splittings were mostly 1.6 to 3 times too large."}, "notes": ["The gradients are for atoms at rest. Vzz is the tensor's principal value of largest size. A coupling is the size of eQVzz/h, for the isotope's tabulated quadrupole moment Q (Stone, IAEA, INDC(NDS)-0833, 2021).", "Spin–orbit coupling is left out, which can move the gradients at and beside Pt. In our tests it moved some heavy elements' by next to nothing, and Bi's in Bi₂Se₃ by over half.", "The gradient at Ni is less sure than the known error says. In our repeats of gradients over 0.3 × 10²¹ V/m² that passed our other checks, our DFT code's and VASP's sizes differed by over a quarter at 17 of 48 sites of Ni and 12 of 44 of Ir, against 4% of all others.", "The gradients are those of the magnetic state, whose order, uneven filling of the orbitals or slight distortion can give a site a gradient or an asymmetry that the structure's symmetry forbids. Where it makes a site's atoms differ, the largest is given. An NQR line leaves out the hyperfine field of that order, which would split it.", "The remaining notes are on the crystal's structure and ground state.", "r²SCAN+U can choose the wrong magnetic order, or give one to a crystal that really has none."], "caution": "Some of these results are doubtful; see the notes after them.", "structure": {"cell": {"a": 5.139, "c": 4.208}, "sites": [["Ni", "1a", 0, 0, 0], ["Pt", "2d", "1/3", "2/3", 0.5], ["O", "6k", 0.346, 0, 0.2518]], "relaxed_in": "r²SCAN+U (U = 2.4 eV on Ni)", "starting_structure": "a calculated one from the Alexandria database"}, "values": {"sites": {"Ni": {"Vzz_1e21_V_per_m2": -0.76, "asymmetry": 0.0, "isotope": "61Ni", "quadrupole_coupling_size_MHz": 2.98, "highest_NQR_line_MHz": 1.49}, "Pt": {"Vzz_1e21_V_per_m2": null}, "O": {"Vzz_1e21_V_per_m2": -10.1, "asymmetry": 0.28, "Vzz_axis": "at 90° to its shortest bond (to Pt)", "isotope": "17O", "quadrupole_coupling_size_MHz": 6.26, "highest_NQR_line_MHz": 1.85}}}, "ground_state": {"method": "r²SCAN+U", "program": "our DFT code", "energy_above_hull_meV_per_atom": 77, "magnetic_order": "ferromagnetic"}, "notes_on_the_results": {"notes": ["In 10²¹ V/m², Vzz comes out as +8.24 (asymmetry 0.00) at Pt. That isn't given as a value, since it's what is left of large parts that cancel, on which our codes have disagreed.", "By Löwdin's projections, O's p orbital along the axis of Vzz holds 1.76 electrons, and the two across it 1.56 each on average. These counts move charge from anions to cations, so they compare only between sites with like neighbours, and to about 0.03 electron. In our tests such counts followed large changes of a gradient, but not always those of about 10%.", "At Ni, a coarser mesh of k-points may change the gradient by up to a quarter, or by 0.04 × 10²¹ V/m² where it is small.", "The remaining notes are on the crystal's structure and ground state.", "The Ni ions lie on a symmetry axis and, by a rough count from the net moment, may have their d level partly filled. Uniform strains that split it led to no clearly lower state, but no run started from a Jahn–Teller distortion that alternates from ion to ion. So r²SCAN+U could have missed a gap that needs such a distortion, or an order of the orbitals or charges.", "The electrons with a U may settle in several states, and this is the lowest that a search found in this cell.", "The crystal comes out as a metal with its U, which suits insulators: a U favours moments, and an order of charges or orbitals that would open a gap can be missed.", "Spin–orbit coupling takes the ground state's density of states at the Fermi level from 0.32 to 0.40 per eV per atom."]}, "run_times": {"this_property": ["Our DFT code, r²SCAN+U single point with electric field gradients, 2 runs (9 atoms, spin-polarised): 35 s (2,058 k-points) and 63 s (4,374 k-points) on 16 vCPUs (AMD EPYC).", "Our DFT code, r²SCAN+U single point (9 atoms, 1,200 k-points, spin-polarised): 22 s on 16 vCPUs (AMD EPYC).", "Together these used 32 vCPU-minutes."]}}